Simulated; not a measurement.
{"formula": "Ca19In8N7", "space_group": "Fm-3m", "property": "surface energy and work function", "of": {"face": "(1 1 0)", "termination": "3 Ca (out of Ca7N2), with Ca4N2 (out of Ca7N2) at 1.71 Å and 2 In at 1.89 Å beneath it as cut"}, "method": {"name": "r²SCAN on a slab", "program": "dft", "known_error": "In our r²SCAN tests on four faces of Fe and Ni, work functions were 0.25 to 1.0 eV too low, and Fe's mean surface energy matched measurement; other magnets' are untested."}, "notes": ["The slab was started in the crystal's magnetic order, and no other was tried at the face.", "The surface stress is rough: in our test on one face of a metal, it went from 0.8 to 1.9 N/m with the mesh and the thickness.", "The cut isn't flat, but goes round some atoms.", "The cut breaks 23.6 Ca–In (3.50 to 3.64 Å) and 2.6 Ca–N (2.44 Å) bonds per nm², for the two new faces together.", "The slab is bare and stoichiometric. A learned potential (PET-OMat) chose its cut and starting positions, from which r²SCAN relaxed it. A reconstruction may have been missed, and no other thickness was tried."], "caution": "The crystal's structure or ground state is in some doubt; see the notes after the results.", "structure": {"cell": {"a": 14.675}, "sites": [["Ca", "4a", 0, 0, 0], ["Ca", "24e", 0.3337, 0, 0], ["Ca", "48h", 0, 0.1635, 0.1635], ["In", "32f", 0.3246, 0.3246, 0.3246], ["N", "4b", 0.5, 0.5, 0.5], ["N", "24e", 0.174, 0, 0]], "relaxed_in": "r²SCAN", "starting_structure": "a calculated one from the Materials Project", "slab": {"atoms": 68, "thickness_A": 10.4, "surface_cell": {"a": 10.38, "b": 14.68, "gamma": 90.0}}}, "values": {"surface_energy_J_per_m2": 0.96, "work_function_eV": 3.24, "tensile_surface_stress_averaged_over_directions_N_per_m": 0.0, "outer_atoms_move_out_from_slab_middle_A": {"Ca": {"least": -0.27, "greatest": -0.05}}}, "ground_state": {"method": "r²SCAN", "program": "dft", "energy_above_hull_meV_per_atom": 0, "magnetic_order": "ferromagnetic", "kind_of_order_is_decided_in_this_method": false}, "notes_on_the_results": {"notes": ["The remaining notes are on the crystal's structure and ground state.", "The magnetic order is undecided, since no order with opposed spins was tried. DFT often gives a metal weak moments that the real one lacks, so this one's may not be real.", "The ground state's bands, in r²SCAN, touch or overlap only slightly, and that functional can close a real gap."]}, "run_times": {"this_property": ["The learned potential PET-OMat, first guess at the structure, which DFT may not use (34 atoms): 14 s on 4 vCPUs (AMD EPYC).", "The learned potential PET-OMat, screening and relaxations of candidate slabs, 4 runs: from 47 s (at most 96 atoms, 1 face) to 3.7 min (at most 144 atoms, 4 faces) on 16 vCPUs (AMD EPYC), summing to 7.2 min.", "r²SCAN relaxation in a fixed cell, 4 runs (68 atoms, spin-polarised, cell with vacuum): from 2.5 min (16 k-points, 5 steps) to 5.2 min (12 k-points, 6 steps) on 16 vCPUs (AMD EPYC), summing to 13 min.", "r²SCAN single point, 8 runs: from 75 s (34 atoms, 324 k-points) to 11 min (34 atoms, 312 k-points, spin-polarised) on 16 vCPUs (AMD EPYC), summing to 39 min.", "Together these used 16 vCPU-hours.", "These runs were for 4 cuts of its faces together."]}}